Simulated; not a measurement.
{"series": "Selective deposition: SiMe₃(OMe) [methoxytrimethylsilane] on each surface", "what_changes": "the surface", "about": "These values are gathered from the members' own records, and the series may have further members that aren't given here. A pair of members is compared in the methods that have both. The methods disagree on it if two put it in opposite orders, each by more than any stated margin, and it's otherwise too close to tell if one is within that margin. Signs are counted likewise. A percentage is null where the mean size is within the margin. Agreement between methods doesn't show that they're right.", "quantities": [{"quantity": "the whole molecule's adsorption energy, in eV", "methods_and_checks": ["Plane-wave PAW DFT on slabs in the DFT code. Learned potentials proposed the structures, r²SCAN+rVV10 converged them, and any other method is a single point on those. Energies have no zero-point terms. The fastest of the searched reactions is taken for each member, by transition-state theory at 250 °C and 10 Pa, so its sort can change along the series. No rate can exceed the gas's collisions with a site. A star marks what is bound to the surface, and an amorphous face is one small patch, whose sites may not be typical. A product can fall back until its by-product leaves, or until a further step uses it up, which is assumed to take a second. An H atom that splits off an arriving molecule on a metal is assumed not to return. This method's transition states missed our check against measurements: r²SCAN+rVV10 put 18 of 19, mostly of small molecules on silicon and metals, lower against the gas than experiments do, and was off by 0.38 eV on average (76% of their mean size, or 3.7 decades in a rate at 250 °C), and rev-vdW-DF2 by 0.30 eV (59%). A second check judged r²SCAN+rVV10's mean errors by pass marks that we fixed beforehand. Its measurements are mostly of small molecules, and its desorptions mostly of weakly bound ones, near 200 K. The 55 free-energy barriers to desorption from metals were 22% off, mostly too high, which passes, but is no better than guessing one value for all (rev-vdW-DF2 was 30% off, mostly too low, and misses). Without Au and Ag r²SCAN+rVV10's error is 32%, which would miss. The 31 on bare oxides and graphite were 18% off, which passes (rev-vdW-DF2 was 29% off, and misses). The 20 prefactors of desorption were 1.5 decades off, mostly too high, which only just passes, but is no better than guessing one value for all. The 16 free-energy barriers to a first reaction on metals were 26% off, mostly too low, which misses (rev-vdW-DF2 was 26% off, mostly too low, and misses). The 14 free-energy barriers to a layer's decomposition on metals were 51% off, mostly too high, which misses, and is no better than guessing one value for all (rev-vdW-DF2 was 50% off, and misses). The worst was four times too high, in a perfect layer that left its fragments no free site, and 3 more layers gave no value. The 10 chances that a precursor reacts at a collision were 4.2 decades off, too high in 8, which misses, and is no better than guessing one value for all (rev-vdW-DF2 was 4.0 decades off, too high in 8, and misses). About half of those references are our estimates from the dose that saturates a face, whereas the calculation is for its best site. The 12 chances that H₂ or CH₄ reacts at a collision with a metal were 1.6 decades off, too high in 12, which passes (rev-vdW-DF2 was 1.0 decades off, too high in 10, and passes). The 43 full layers' densities were 27% off, which misses. On metals the outcome was right for 42 of 43 molecules that react on heating, and 18 of 27 that leave whole, which misses. Another 5 of its slowest cases hadn't ended. No rate was checked for a precursor of Mo, Ru or Hf, on a native oxide, or for any precursor on a layer. These are calculated steps on ideal slabs, and no forecast of whether or where a film grows, even where the methods agree. A rule that we built on such steps called 22 of 50 published cases of selective deposition rightly (44%), where always saying “no selectivity” gets 25."], "members": [{"member": "amorphous Al₂O₃ with 7.2 OH per nm²", "r²SCAN+rVV10": -1.19, "rev-vdW-DF2": -1.05, "optB88-vdW": -1.27, "HSE06-D3(BJ)": -1.17, "ωB97M-V": -1.28}, {"member": "amorphous HfO₂ with 6.7 OH per nm²", "r²SCAN+rVV10": -1.28, "rev-vdW-DF2": -1.05, "optB88-vdW": -1.32, "HSE06-D3(BJ)": -1.39, "ωB97M-V": -1.41}, {"member": "amorphous SiO₂ with 4.1 OH per nm²", "r²SCAN+rVV10": -1.04, "rev-vdW-DF2": -0.98, "optB88-vdW": -1.25, "HSE06-D3(BJ)": -1.13, "ωB97M-V": -1.09}, {"member": "amorphous Si₃N₄ with 4.3 NH₂ and 4.3 NH per nm²", "r²SCAN+rVV10": -0.72, "rev-vdW-DF2": -0.63, "optB88-vdW": -0.84, "HSE06-D3(BJ)": -0.78, "ωB97M-V": -0.8}, {"member": "bare Cu(111)", "r²SCAN+rVV10": -0.69, "rev-vdW-DF2": -0.46, "optB88-vdW": -0.6}, {"member": "bare Mo(110)", "r²SCAN+rVV10": -1.05, "rev-vdW-DF2": -0.85, "optB88-vdW": -0.91}, {"member": "bare Ru(0001)", "r²SCAN+rVV10": -1.04, "rev-vdW-DF2": -0.74, "optB88-vdW": -0.81}, {"member": "bare TiN(100)", "r²SCAN+rVV10": -1.03, "rev-vdW-DF2": -0.83, "optB88-vdW": -0.99}, {"member": "bare W(110)", "r²SCAN+rVV10": -1.06, "rev-vdW-DF2": -0.83, "optB88-vdW": -0.88}, {"member": "methylated amorphous SiO₂ (a model of SiOCH), with 2.8 Si–CH₃ and 1.4 OH per nm²", "r²SCAN+rVV10": -0.88, "rev-vdW-DF2": -0.85, "optB88-vdW": -1.08, "HSE06-D3(BJ)": -0.97, "ωB97M-V": -0.91}], "agreement": {"margin": 0.03, "all methods": {"on_each_member's_sign": {"agree": 10, "disagree": 0}, "on_each_pair's_order": {"agree": 27, "disagree": 4, "too_close_to_tell": 14}}, "rev-vdW-DF2 against r²SCAN+rVV10": {"on_each_member's_sign": {"agree": 10, "disagree": 0}, "on_each_pair's_order": {"agree": 29, "disagree": 1, "too_close_to_tell": 15}, "mean_difference": 0.171, "mean_absolute_difference_as_percent_of_the_mean_size": 17.1, "mean_absolute_difference_in_changes_between_members_as_percent_of_their_mean_size": 48.0}, "optB88-vdW against r²SCAN+rVV10": {"on_each_member's_sign": {"agree": 10, "disagree": 0}, "on_each_pair's_order": {"agree": 28, "disagree": 4, "too_close_to_tell": 13}, "mean_difference": 0.003, "mean_absolute_difference_as_percent_of_the_mean_size": 13.3, "mean_absolute_difference_in_changes_between_members_as_percent_of_their_mean_size": 89.0}, "HSE06-D3(BJ) against r²SCAN+rVV10": {"on_each_member's_sign": {"agree": 5, "disagree": 0}, "on_each_pair's_order": {"agree": 10, "disagree": 0}, "mean_difference": -0.066, "mean_absolute_difference_as_percent_of_the_mean_size": 7.2, "mean_absolute_difference_in_changes_between_members_as_percent_of_their_mean_size": 20.3}, "ωB97M-V against r²SCAN+rVV10": {"on_each_member's_sign": {"agree": 5, "disagree": 0}, "on_each_pair's_order": {"agree": 10, "disagree": 0}, "mean_difference": -0.076, "mean_absolute_difference_as_percent_of_the_mean_size": 7.4, "mean_absolute_difference_in_changes_between_members_as_percent_of_their_mean_size": 16.8}}}, {"quantity": "the energy of the fastest reaction's top, from the reactants, in eV", "methods_and_checks": ["Plane-wave PAW DFT on slabs in the DFT code. Learned potentials proposed the structures, r²SCAN+rVV10 converged them, and any other method is a single point on those. Energies have no zero-point terms. The fastest of the searched reactions is taken for each member, by transition-state theory at 250 °C and 10 Pa, so its sort can change along the series. No rate can exceed the gas's collisions with a site. A star marks what is bound to the surface, and an amorphous face is one small patch, whose sites may not be typical. A product can fall back until its by-product leaves, or until a further step uses it up, which is assumed to take a second. An H atom that splits off an arriving molecule on a metal is assumed not to return. This method's transition states missed our check against measurements: r²SCAN+rVV10 put 18 of 19, mostly of small molecules on silicon and metals, lower against the gas than experiments do, and was off by 0.38 eV on average (76% of their mean size, or 3.7 decades in a rate at 250 °C), and rev-vdW-DF2 by 0.30 eV (59%). A second check judged r²SCAN+rVV10's mean errors by pass marks that we fixed beforehand. Its measurements are mostly of small molecules, and its desorptions mostly of weakly bound ones, near 200 K. The 55 free-energy barriers to desorption from metals were 22% off, mostly too high, which passes, but is no better than guessing one value for all (rev-vdW-DF2 was 30% off, mostly too low, and misses). Without Au and Ag r²SCAN+rVV10's error is 32%, which would miss. The 31 on bare oxides and graphite were 18% off, which passes (rev-vdW-DF2 was 29% off, and misses). The 20 prefactors of desorption were 1.5 decades off, mostly too high, which only just passes, but is no better than guessing one value for all. The 16 free-energy barriers to a first reaction on metals were 26% off, mostly too low, which misses (rev-vdW-DF2 was 26% off, mostly too low, and misses). The 14 free-energy barriers to a layer's decomposition on metals were 51% off, mostly too high, which misses, and is no better than guessing one value for all (rev-vdW-DF2 was 50% off, and misses). The worst was four times too high, in a perfect layer that left its fragments no free site, and 3 more layers gave no value. The 10 chances that a precursor reacts at a collision were 4.2 decades off, too high in 8, which misses, and is no better than guessing one value for all (rev-vdW-DF2 was 4.0 decades off, too high in 8, and misses). About half of those references are our estimates from the dose that saturates a face, whereas the calculation is for its best site. The 12 chances that H₂ or CH₄ reacts at a collision with a metal were 1.6 decades off, too high in 12, which passes (rev-vdW-DF2 was 1.0 decades off, too high in 10, and passes). The 43 full layers' densities were 27% off, which misses. On metals the outcome was right for 42 of 43 molecules that react on heating, and 18 of 27 that leave whole, which misses. Another 5 of its slowest cases hadn't ended. No rate was checked for a precursor of Mo, Ru or Hf, on a native oxide, or for any precursor on a layer. These are calculated steps on ideal slabs, and no forecast of whether or where a film grows, even where the methods agree. A rule that we built on such steps called 22 of 50 published cases of selective deposition rightly (44%), where always saying “no selectivity” gets 25."], "members": [{"member": "amorphous Al₂O₃ with 7.2 OH per nm²", "note": "O–H* + SiMe₃(OMe) → O–SiMe₃* + MeOH. Another reaction is quicker, but mostly turns back (SiMe₃(OMe) → SiMe₃* + OMe*).", "r²SCAN+rVV10": 0.15, "rev-vdW-DF2": 0.33, "optB88-vdW": 0.08, "HSE06-D3(BJ)": 0.13, "ωB97M-V": 0.09}, {"member": "amorphous HfO₂ with 6.7 OH per nm²", "note": "O–H* + SiMe₃(OMe) → O–SiMe₃* + MeOH.", "r²SCAN+rVV10": -0.24, "rev-vdW-DF2": 0.0, "optB88-vdW": -0.2, "HSE06-D3(BJ)": -0.27, "ωB97M-V": -0.29}, {"member": "amorphous SiO₂ with 4.1 OH per nm²", "note": "O–H* + SiMe₃(OMe) → O–SiMe₃* + MeOH.", "r²SCAN+rVV10": 0.4, "rev-vdW-DF2": 0.43, "optB88-vdW": 0.25, "HSE06-D3(BJ)": 0.41, "ωB97M-V": 0.37}, {"member": "amorphous Si₃N₄ with 4.3 NH₂ and 4.3 NH per nm²", "note": "N–H* + SiMe₃(OMe) → N–SiMe₃* + MeOH. A stretch of its way has no located saddle, and a higher one may lie there. ", "r²SCAN+rVV10": 0.7, "rev-vdW-DF2": 0.66, "HSE06-D3(BJ)": 0.55, "ωB97M-V": 0.72}, {"member": "bare Cu(111)", "note": "SiMe₃(OMe) → C₄H₁₁OSi* + H*, by C–H scission.", "r²SCAN+rVV10": 0.53, "rev-vdW-DF2": 0.85, "optB88-vdW": 0.81}, {"member": "bare Mo(110)", "note": "SiMe₃(OMe) → C₄H₁₁OSi* + H*, by C–H scission.", "r²SCAN+rVV10": -0.59, "rev-vdW-DF2": -0.43, "optB88-vdW": -0.44}, {"member": "bare Ru(0001)", "note": "SiMe₃(OMe) → C₄H₁₁OSi* + H*, by C–H scission.", "r²SCAN+rVV10": -0.67, "rev-vdW-DF2": -0.34, "optB88-vdW": -0.3}, {"member": "bare TiN(100)", "note": "SiMe₃(OMe) → C₄H₁₁OSi* + H*, by C–H scission, on the face's metal atoms. Another reaction is quicker, but mostly turns back (SiMe₃(OMe) → SiMe₃* + OMe*).", "rev-vdW-DF2": 0.71, "optB88-vdW": 0.57}, {"member": "bare W(110)", "note": "SiMe₃(OMe) → C₄H₁₁OSi* + H*, by C–H scission.", "r²SCAN+rVV10": -0.73, "rev-vdW-DF2": -0.48, "optB88-vdW": -0.45}, {"member": "methylated amorphous SiO₂ (a model of SiOCH), with 2.8 Si–CH₃ and 1.4 OH per nm²", "note": "O–H* + SiMe₃(OMe) → O–SiMe₃* + MeOH.", "r²SCAN+rVV10": 0.53, "optB88-vdW": 0.33, "HSE06-D3(BJ)": 0.5, "ωB97M-V": 0.51}]}, {"quantity": "the fastest reaction's barrier from the bound molecule, in eV", "methods_and_checks": ["Plane-wave PAW DFT on slabs in the DFT code. Learned potentials proposed the structures, r²SCAN+rVV10 converged them, and any other method is a single point on those. Energies have no zero-point terms. The fastest of the searched reactions is taken for each member, by transition-state theory at 250 °C and 10 Pa, so its sort can change along the series. No rate can exceed the gas's collisions with a site. A star marks what is bound to the surface, and an amorphous face is one small patch, whose sites may not be typical. A product can fall back until its by-product leaves, or until a further step uses it up, which is assumed to take a second. An H atom that splits off an arriving molecule on a metal is assumed not to return. This method's transition states missed our check against measurements: r²SCAN+rVV10 put 18 of 19, mostly of small molecules on silicon and metals, lower against the gas than experiments do, and was off by 0.38 eV on average (76% of their mean size, or 3.7 decades in a rate at 250 °C), and rev-vdW-DF2 by 0.30 eV (59%). A second check judged r²SCAN+rVV10's mean errors by pass marks that we fixed beforehand. Its measurements are mostly of small molecules, and its desorptions mostly of weakly bound ones, near 200 K. The 55 free-energy barriers to desorption from metals were 22% off, mostly too high, which passes, but is no better than guessing one value for all (rev-vdW-DF2 was 30% off, mostly too low, and misses). Without Au and Ag r²SCAN+rVV10's error is 32%, which would miss. The 31 on bare oxides and graphite were 18% off, which passes (rev-vdW-DF2 was 29% off, and misses). The 20 prefactors of desorption were 1.5 decades off, mostly too high, which only just passes, but is no better than guessing one value for all. The 16 free-energy barriers to a first reaction on metals were 26% off, mostly too low, which misses (rev-vdW-DF2 was 26% off, mostly too low, and misses). The 14 free-energy barriers to a layer's decomposition on metals were 51% off, mostly too high, which misses, and is no better than guessing one value for all (rev-vdW-DF2 was 50% off, and misses). The worst was four times too high, in a perfect layer that left its fragments no free site, and 3 more layers gave no value. The 10 chances that a precursor reacts at a collision were 4.2 decades off, too high in 8, which misses, and is no better than guessing one value for all (rev-vdW-DF2 was 4.0 decades off, too high in 8, and misses). About half of those references are our estimates from the dose that saturates a face, whereas the calculation is for its best site. The 12 chances that H₂ or CH₄ reacts at a collision with a metal were 1.6 decades off, too high in 12, which passes (rev-vdW-DF2 was 1.0 decades off, too high in 10, and passes). The 43 full layers' densities were 27% off, which misses. On metals the outcome was right for 42 of 43 molecules that react on heating, and 18 of 27 that leave whole, which misses. Another 5 of its slowest cases hadn't ended. No rate was checked for a precursor of Mo, Ru or Hf, on a native oxide, or for any precursor on a layer. These are calculated steps on ideal slabs, and no forecast of whether or where a film grows, even where the methods agree. A rule that we built on such steps called 22 of 50 published cases of selective deposition rightly (44%), where always saying “no selectivity” gets 25."], "members": [{"member": "amorphous Al₂O₃ with 7.2 OH per nm²", "note": "O–H* + SiMe₃(OMe) → O–SiMe₃* + MeOH. Another reaction is quicker, but mostly turns back (SiMe₃(OMe) → SiMe₃* + OMe*).", "r²SCAN+rVV10": 1.34, "rev-vdW-DF2": 1.37, "optB88-vdW": 1.34, "HSE06-D3(BJ)": 1.3, "ωB97M-V": 1.37}, {"member": "amorphous HfO₂ with 6.7 OH per nm²", "note": "O–H* + SiMe₃(OMe) → O–SiMe₃* + MeOH.", "r²SCAN+rVV10": 1.03, "rev-vdW-DF2": 1.05, "optB88-vdW": 1.12, "HSE06-D3(BJ)": 1.12, "ωB97M-V": 1.13}, {"member": "amorphous SiO₂ with 4.1 OH per nm²", "note": "O–H* + SiMe₃(OMe) → O–SiMe₃* + MeOH.", "r²SCAN+rVV10": 1.44, "rev-vdW-DF2": 1.41, "optB88-vdW": 1.5, "HSE06-D3(BJ)": 1.54, "ωB97M-V": 1.46}, {"member": "amorphous Si₃N₄ with 4.3 NH₂ and 4.3 NH per nm²", "note": "N–H* + SiMe₃(OMe) → N–SiMe₃* + MeOH. A stretch of its way has no located saddle, and a higher one may lie there. ", "r²SCAN+rVV10": 1.42, "rev-vdW-DF2": 1.3, "optB88-vdW": 1.35, "HSE06-D3(BJ)": 1.33, "ωB97M-V": 1.52}, {"member": "bare Cu(111)", "note": "SiMe₃(OMe) → C₄H₁₁OSi* + H*, by C–H scission.", "r²SCAN+rVV10": 1.22, "rev-vdW-DF2": 1.31, "optB88-vdW": 1.41}, {"member": "bare Mo(110)", "note": "SiMe₃(OMe) → C₄H₁₁OSi* + H*, by C–H scission.", "r²SCAN+rVV10": 0.46, "rev-vdW-DF2": 0.41, "optB88-vdW": 0.47}, {"member": "bare Ru(0001)", "note": "SiMe₃(OMe) → C₄H₁₁OSi* + H*, by C–H scission.", "r²SCAN+rVV10": 0.38, "rev-vdW-DF2": 0.4, "optB88-vdW": 0.51}, {"member": "bare TiN(100)", "note": "SiMe₃(OMe) → C₄H₁₁OSi* + H*, by C–H scission, on the face's metal atoms. Another reaction is quicker, but mostly turns back (SiMe₃(OMe) → SiMe₃* + OMe*).", "rev-vdW-DF2": 1.54, "optB88-vdW": 1.56}, {"member": "bare W(110)", "note": "SiMe₃(OMe) → C₄H₁₁OSi* + H*, by C–H scission.", "r²SCAN+rVV10": 0.33, "rev-vdW-DF2": 0.35, "optB88-vdW": 0.43}, {"member": "methylated amorphous SiO₂ (a model of SiOCH), with 2.8 Si–CH₃ and 1.4 OH per nm²", "note": "O–H* + SiMe₃(OMe) → O–SiMe₃* + MeOH.", "r²SCAN+rVV10": 1.42, "rev-vdW-DF2": 1.36, "optB88-vdW": 1.41, "HSE06-D3(BJ)": 1.47, "ωB97M-V": 1.42}]}, {"quantity": "the fastest reaction's effective free-energy barrier G at 250 °C and 10 Pa, in eV, such that its rate for a site is (kT/h) exp(−G/kT)", "methods_and_checks": ["Plane-wave PAW DFT on slabs in the DFT code. Learned potentials proposed the structures, r²SCAN+rVV10 converged them, and any other method is a single point on those. Energies have no zero-point terms. The fastest of the searched reactions is taken for each member, by transition-state theory at 250 °C and 10 Pa, so its sort can change along the series. No rate can exceed the gas's collisions with a site. A star marks what is bound to the surface, and an amorphous face is one small patch, whose sites may not be typical. A product can fall back until its by-product leaves, or until a further step uses it up, which is assumed to take a second. An H atom that splits off an arriving molecule on a metal is assumed not to return. This method's transition states missed our check against measurements: r²SCAN+rVV10 put 18 of 19, mostly of small molecules on silicon and metals, lower against the gas than experiments do, and was off by 0.38 eV on average (76% of their mean size, or 3.7 decades in a rate at 250 °C), and rev-vdW-DF2 by 0.30 eV (59%). A second check judged r²SCAN+rVV10's mean errors by pass marks that we fixed beforehand. Its measurements are mostly of small molecules, and its desorptions mostly of weakly bound ones, near 200 K. The 55 free-energy barriers to desorption from metals were 22% off, mostly too high, which passes, but is no better than guessing one value for all (rev-vdW-DF2 was 30% off, mostly too low, and misses). Without Au and Ag r²SCAN+rVV10's error is 32%, which would miss. The 31 on bare oxides and graphite were 18% off, which passes (rev-vdW-DF2 was 29% off, and misses). The 20 prefactors of desorption were 1.5 decades off, mostly too high, which only just passes, but is no better than guessing one value for all. The 16 free-energy barriers to a first reaction on metals were 26% off, mostly too low, which misses (rev-vdW-DF2 was 26% off, mostly too low, and misses). The 14 free-energy barriers to a layer's decomposition on metals were 51% off, mostly too high, which misses, and is no better than guessing one value for all (rev-vdW-DF2 was 50% off, and misses). The worst was four times too high, in a perfect layer that left its fragments no free site, and 3 more layers gave no value. The 10 chances that a precursor reacts at a collision were 4.2 decades off, too high in 8, which misses, and is no better than guessing one value for all (rev-vdW-DF2 was 4.0 decades off, too high in 8, and misses). About half of those references are our estimates from the dose that saturates a face, whereas the calculation is for its best site. The 12 chances that H₂ or CH₄ reacts at a collision with a metal were 1.6 decades off, too high in 12, which passes (rev-vdW-DF2 was 1.0 decades off, too high in 10, and passes). The 43 full layers' densities were 27% off, which misses. On metals the outcome was right for 42 of 43 molecules that react on heating, and 18 of 27 that leave whole, which misses. Another 5 of its slowest cases hadn't ended. No rate was checked for a precursor of Mo, Ru or Hf, on a native oxide, or for any precursor on a layer. These are calculated steps on ideal slabs, and no forecast of whether or where a film grows, even where the methods agree. A rule that we built on such steps called 22 of 50 published cases of selective deposition rightly (44%), where always saying “no selectivity” gets 25."], "members": [{"member": "amorphous Al₂O₃ with 7.2 OH per nm²", "note": "O–H* + SiMe₃(OMe) → O–SiMe₃* + MeOH. Another reaction is quicker, but mostly turns back (SiMe₃(OMe) → SiMe₃* + OMe*). In r²SCAN+rVV10 that rate is 10^-4.4 s⁻¹.", "r²SCAN+rVV10": 1.81, "rev-vdW-DF2": 1.98, "optB88-vdW": 1.73, "HSE06-D3(BJ)": 1.78, "ωB97M-V": 1.74}, {"member": "amorphous HfO₂ with 6.7 OH per nm²", "note": "O–H* + SiMe₃(OMe) → O–SiMe₃* + MeOH. In r²SCAN+rVV10 that rate is 10^-1.4 s⁻¹.", "r²SCAN+rVV10": 1.5, "rev-vdW-DF2": 1.74, "optB88-vdW": 1.54, "HSE06-D3(BJ)": 1.47, "ωB97M-V": 1.46}, {"member": "amorphous SiO₂ with 4.1 OH per nm²", "note": "O–H* + SiMe₃(OMe) → O–SiMe₃* + MeOH. In r²SCAN+rVV10 that rate is 10^-7.6 s⁻¹.", "r²SCAN+rVV10": 2.14, "rev-vdW-DF2": 2.16, "optB88-vdW": 1.98, "HSE06-D3(BJ)": 2.14, "ωB97M-V": 2.11}, {"member": "amorphous Si₃N₄ with 4.3 NH₂ and 4.3 NH per nm²", "note": "N–H* + SiMe₃(OMe) → N–SiMe₃* + MeOH. A stretch of its way has no located saddle, and a higher one may lie there. In r²SCAN+rVV10 that rate is 10^-10.1 s⁻¹.", "r²SCAN+rVV10": 2.4, "rev-vdW-DF2": 2.36, "optB88-vdW": 2.21, "HSE06-D3(BJ)": 2.25, "ωB97M-V": 2.41}, {"member": "bare Cu(111)", "note": "SiMe₃(OMe) → C₄H₁₁OSi* + H*, by C–H scission. In r²SCAN+rVV10 that rate is 10^-5.0 s⁻¹. By r²SCAN+rVV10 at 250 °C its H could return within a second, so its rate holds only if that H is carried off.", "r²SCAN+rVV10": 1.88, "rev-vdW-DF2": 2.2, "optB88-vdW": 2.16}, {"member": "bare Mo(110)", "note": "SiMe₃(OMe) → C₄H₁₁OSi* + H*, by C–H scission. In r²SCAN+rVV10 that rate is 10^4.3 s⁻¹.", "r²SCAN+rVV10": 0.91, "rev-vdW-DF2": 0.96, "optB88-vdW": 0.96}, {"member": "bare Ru(0001)", "note": "SiMe₃(OMe) → C₄H₁₁OSi* + H*, by C–H scission. In r²SCAN+rVV10 that rate is 10^4.3 s⁻¹.", "r²SCAN+rVV10": 0.9, "rev-vdW-DF2": 1.07, "optB88-vdW": 1.11}, {"member": "bare TiN(100)", "note": "SiMe₃(OMe) → C₄H₁₁OSi* + H*, by C–H scission, on the face's metal atoms. Another reaction is quicker, but mostly turns back (SiMe₃(OMe) → SiMe₃* + OMe*). No value is given, since a reaction is crossed far faster than any lasts, so that the rate would rest on what happens next."}, {"member": "bare W(110)", "note": "SiMe₃(OMe) → C₄H₁₁OSi* + H*, by C–H scission. In r²SCAN+rVV10 that rate is 10^4.3 s⁻¹.", "r²SCAN+rVV10": 0.9, "rev-vdW-DF2": 0.98, "optB88-vdW": 1.01}, {"member": "methylated amorphous SiO₂ (a model of SiOCH), with 2.8 Si–CH₃ and 1.4 OH per nm²", "note": "O–H* + SiMe₃(OMe) → O–SiMe₃* + MeOH. In r²SCAN+rVV10 that rate is 10^-8.2 s⁻¹.", "r²SCAN+rVV10": 2.2, "rev-vdW-DF2": 2.18, "optB88-vdW": 1.99, "HSE06-D3(BJ)": 2.17, "ωB97M-V": 2.18}], "agreement": {"margin": 0.05, "all methods": {"on_each_member's_sign": {"agree": 9, "disagree": 0}, "on_each_pair's_order": {"agree": 29, "disagree": 2, "too_close_to_tell": 5}}, "rev-vdW-DF2 against r²SCAN+rVV10": {"on_each_member's_sign": {"agree": 9, "disagree": 0}, "on_each_pair's_order": {"agree": 30, "disagree": 0, "too_close_to_tell": 6}, "mean_difference": 0.11, "mean_absolute_difference_as_percent_of_the_mean_size": 7.6, "mean_absolute_difference_in_changes_between_members_as_percent_of_their_mean_size": 20.7}, "optB88-vdW against r²SCAN+rVV10": {"on_each_member's_sign": {"agree": 9, "disagree": 0}, "on_each_pair's_order": {"agree": 29, "disagree": 2, "too_close_to_tell": 5}, "mean_difference": 0.00556, "mean_absolute_difference_as_percent_of_the_mean_size": 9.1, "mean_absolute_difference_in_changes_between_members_as_percent_of_their_mean_size": 30.1}, "HSE06-D3(BJ) against r²SCAN+rVV10": {"on_each_member's_sign": {"agree": 5, "disagree": 0}, "on_each_pair's_order": {"agree": 9, "disagree": 0, "too_close_to_tell": 1}, "mean_difference": -0.048, "mean_absolute_difference_as_percent_of_the_mean_size": 2.4, "mean_absolute_difference_in_changes_between_members_as_percent_of_their_mean_size": 13.7}, "ωB97M-V against r²SCAN+rVV10": {"on_each_member's_sign": {"agree": 5, "disagree": 0}, "on_each_pair's_order": {"agree": 10, "disagree": 0}, "mean_difference": -0.03, "mean_absolute_difference_as_percent_of_the_mean_size": 1.7, "mean_absolute_difference_in_changes_between_members_as_percent_of_their_mean_size": 8.2}}}]}